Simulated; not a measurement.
{"formula": "Ba3CaSi2", "space_group": "Ibam", "property": "point defect", "of": {"defect": "Ca on Ba's site", "site": ["Ba", "4a", 0, 0, 0.25]}, "method": {"name": "HSE06 supercell at one k-point, with the atoms held where r²SCAN left them after a search in PBEsol, and corrected for its size", "program": "VASP 6.6.1, with our DFT code for the band gap and the permittivities, and pydefect 0.10.1 for the correction"}, "notes": ["VASP then ran HSE06 on one of the defect's structures and on the perfect cell, with the atoms held. Those are the states that were stable in r²SCAN or might become so, and the hybrid hasn't tested any other charge. The valence-band top is the perfect cell's highest level, moved by r²SCAN's step from its k-point to the true top, and the gap of 0.3 eV is HSE06's by our DFT code.", "An electron that might trap itself beside it wasn't sought. Only the nearest neighbours are listed, so longer bonds may be left out."], "caution": "Some of these results are doubtful; see the notes after them.", "values": {"host_band_gap_eV": 0.34, "stable_charges": [0], "transition_levels": []}, "structure": {"cell": {"a": 7.693, "b": 16.066, "c": 7.276}, "sites": [["Ba", "4a", 0, 0, 0.25], ["Ba", "8j", 0.204, 0.313, 0], ["Ca", "4b", 0.5, 0, 0.25], ["Si", "8j", 0.2225, 0.6131, 0]], "relaxed_in": "r²SCAN", "starting_structure": "a calculated one from the Alexandria database"}, "ground_state": {"method": "r²SCAN", "program": "our DFT code", "energy_above_hull_meV_per_atom": 44, "magnetic_order": "none"}, "notes_on_the_results": {"notes": ["Charges from +2 to −2 were calculated, in a supercell of 48 atoms whose images lie 10.6 Å apart. There, at one mean-value k-point, away from Γ, VASP relaxed 14 defect structures with PBEsol, and then, with r²SCAN, the best at each charge that the defect held. A relaxation stops, often at its first step in the second functional, once it is predicted to gain under 4 meV more in the first or 8 meV in the second, and that gain is counted. One that runs out of steps may have up to 50 meV left. The size correction (after Kumagai and Oba) uses a static permittivity of 21 to 63 by axis, from our DFT code's perturbation theory with r²SCAN. That functional gives this crystal a direct gap of only 0.15 eV, so the permittivity is a rough one, from a coarse k-mesh that avoids the points of high symmetry. Of two sites it is on the one that is lowest at a charge of 0, by 0.56 eV in PBEsol. Its other charges were started only there, and on another site its levels may differ.", "The defect is neutral at every Fermi level, with no level found in the gap. No positive state was found to be stable in the gap. No negative state was found to be stable in the gap.", "Counting from the valence-band top, the study from r²SCAN's energies, in the same gap, has no level in the gap.", "At a charge of 0, it has 4 Si at 3.19 Å, 2 Ba at 3.67 Å and 2 Ca at 3.78 Å, where Ba had 4 Si at 3.34 Å, 2 Ba at 3.64 Å and 2 Ca at 3.85 Å.", "The remaining notes are on the crystal's structure and ground state.", "In r²SCAN, a gap as narrow as this crystal's is often half the real one, or less."], "on_the_method": {"known_error": "This sort of defect wasn't checked systematically, but donors' levels deeper than 0.1 eV were 0.3 eV from measured ones on average, and anion vacancies' 0.5 eV."}}, "run_times": {"this_property": ["Our DFT code, r²SCAN single point, 2 runs (12 atoms): 5 s (24 k-points) and 9 s (96 k-points) on 4 vCPUs (AMD EPYC).", "Our DFT code, HSE06 single point with band energies, 3 runs (12 atoms, 32 k-points): from 2.4 min to 3.3 min (both of those: bands at 4 k-points) on 16 vCPUs, summing to 8.3 min.", "Our DFT code, r²SCAN single point with band energies (12 atoms, 48 k-points, bands at 4 k-points): 17 s on 4 vCPUs (Intel Xeon).", "Our DFT code, r²SCAN DFPT permittivity and Born charges with their ground state (12 atoms, 16 k-points): 2.3 min on 16 vCPUs (AMD EPYC).", "Our DFT code, r²SCAN DFPT Γ-point phonons with their ground state (12 atoms, 16 k-points): 9.3 min on 16 vCPUs (Intel Xeon).", "pydefect, finite-size charge corrections, 14 runs: 2 to 4 s each on 4 vCPUs (AMD EPYC), summing to 34 s.", "Its runs, timed or not, include those on the perfect crystal, and the semilocal search for the defect's structures."]}}